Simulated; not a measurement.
{"formula": "K3Ce2NpN6", "space_group": "C2/m", "property": "Mössbauer parameters", "of": {"nucleus": "237Np"}, "method": {"name": "r²SCAN", "program": "dft", "known_error": "In our tests its isomer shifts missed 6 measured ones by 6 mm/s on average, of a range of 92."}, "notes": ["The parameters are for atoms at rest. They are calculated with harder PAW data than usual. Velocities are for the γ ray of 59.54 keV. The coupling is eQVzz, for the ground level's tabulated quadrupole moment Q of +3886 mb (Stone, IAEA, INDC(NDS)-0833, 2021).", "The isomer shift is against NpAl₂, from the density at the nucleus by a straight line that is fitted to the measured shifts of 6 sites. So few sites, of which only one is in a metal, make the known error itself unsure. The one of Np(VI) was missed by 16 mm/s when it was left out of the fit. We haven't compared this nucleus's calculated couplings with measured ones.", "Spin–orbit coupling is left out, which can move the gradients at and beside Ce and Np. In our tests it moved some heavy elements' by next to nothing, and Bi's in Bi₂Se₃ by over half.", "The remaining notes are on the crystal's structure and ground state.", "With spin–orbit coupling a gap in r²SCAN is usually too narrow, so it needn't be nearer the real one than the gap without."], "values": {"sites": {"Np": {"isomer_shift_mm_per_s": -64, "quadrupole_coupling_mm_per_s": 132.41, "Vzz_1e21_V_per_m2": 67.7, "asymmetry": 0.01, "Vzz_axis": "at 61° to its shortest bond (to N)"}}}, "structure": {"cell": {"a": 6.161, "b": 10.674, "c": 6.671, "beta": 107.95}, "sites": [["K", "2a", 0, 0, 0], ["K", "4g", 0, 0.3347, 0], ["Ce", "4h", 0, 0.1667, 0.5], ["Np", "2d", 0, 0.5, 0.5], ["N", "4i", 0.2516, 0, 0.6633], ["N", "8j", 0.2061, 0.3484, 0.664]], "relaxed_in": "r²SCAN", "starting_structure": "a calculated one from the Alexandria database"}, "ground_state": {"method": "r²SCAN", "program": "dft", "energy_above_hull_meV_per_atom": 23, "magnetic_order": "none"}, "notes_on_the_results": {"notes": ["The remaining notes are on the crystal's structure and ground state.", "At its size, the gap in r²SCAN is typically 20 to 40% too narrow, by our tests, and can be under half the real one."]}, "run_times": {"this_property": ["r²SCAN single point with electric field gradients (12 atoms, 192 k-points, 800 eV cutoff): 2.5 min on 4 vCPUs (Intel Xeon)."]}}